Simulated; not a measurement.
{"formula": "Li7Ge2", "space_group": "Cmmm", "property": "Seebeck coefficient against doping and temperature", "of": {"carriers": "holes"}, "method": {"name": "Boltzmann equation at a constant relaxation time, on r²SCAN's bands with spin–orbit coupling", "program": "The DFT code and BoltzTraP2 26.3.1", "known_error": "In our tests on six undoped semimetals at 300 K, it had the wrong sign in four, and missed the measured coefficients by 9 to 177 μV/K. In later tests with the DFT code on ScAs and WSi₂, whose bands overlap by over 1 eV, it had the right signs, and missed their small coefficients by up to 7 μV/K. Our only test on a doped crystal whose bands overlap by over 0.1 eV in r²SCAN was Cu₃SbSe₄, which is really a semiconductor, and there it missed measured coefficients by up to 340 μV/K."}, "notes": ["Each mass is that of one parabolic band with as many holes and the same conductivity or Seebeck coefficient. Those are of the holes alone, and count the undoped crystal's own among them. The Seebeck mass is null where no such band was found.", "The values without an axis are for grains of all orientations side by side.", "While one sign of carrier conducts, the coefficient depends on how the relaxation time changes with energy, and not on its length. The second set of values has scattering in proportion to the density of states, which in doped crystals missed measurements by more, nearly always falling short, and sometimes had the wrong sign. Among undoped semimetals it had the measured sign in CoSi, NbP, NbAs, TaAs and ScAs, but on r²SCAN's bands not in Fe₂VAl.", "Doping only moves the Fermi level in the static crystal's bands, which is crude at 10²¹ per cm³. Phonon drag and polarons are left out, and whether the crystal can be so doped or so heated isn't calculated.", "The remaining notes are on the crystal's structure and ground state.", "A real form can lie above another if it is made at high pressure or temperature. DFT can also misrank two forms, as r²SCAN puts rutile above anatase, and hcp Co above bcc."], "caution": "Some of these results are doubtful; see the notes after them.", "structure": {"cell": {"a": 9.16, "b": 13.179, "c": 4.477}, "sites": [["Li", "2a", 0, 0, 0], ["Li", "2c", 0.5, 0, 0.5], ["Li", "4g", 0.3399, 0, 0], ["Li", "4j", 0, 0.1722, 0.5], ["Li", "8p", 0.1831, 0.161, 0], ["Li", "8q", 0.1574, 0.3423, 0.5], ["Ge", "4h", 0.154, 0, 0.5], ["Ge", "4i", 0, 0.3204, 0]], "relaxed_in": "r²SCAN", "starting_structure": "a calculated one from the Materials Project"}, "values": {"net_doping_per_cm3": [1e+18, 1e+19, 1e+20, 1e+21], "seebeck_coefficient_microvolt_per_K": {"300 K": [-5, -5, -5, -5], "600 K": [-9, -9, -9, -8], "900 K": [-11, -11, -11, -7]}, "seebeck_coefficient_with_scattering_by_density_of_states_microvolt_per_K": {"300 K": [3, 3, 1, -8], "600 K": [2, 2, 1, -9], "900 K": [-1, -1, -2, -10]}, "seebeck_coefficient_by_axis_microvolt_per_K": {"a": {"300 K": [-15, -15, -15, -19], "600 K": [-30, -30, -30, -30], "900 K": [-38, -38, -38, -35]}, "b": {"300 K": [-8, -8, -8, 5], "600 K": [-16, -16, -14, 11], "900 K": [-17, -17, -15, 17]}, "c": {"300 K": [-1, -1, -2, -3], "600 K": [-2, -2, -2, -4], "900 K": [-1, -1, -1, -3]}}, "conductivity_over_relaxation_time_1e18_per_ohm_m_s": {"300 K": [130, 130, 120, 110], "600 K": [120, 120, 120, 110], "900 K": [120, 120, 120, 120]}, "conductivity_over_relaxation_time_by_axis_1e18_per_ohm_m_s": {"a": {"300 K": [84, 84, 82, 61], "600 K": [85, 85, 83, 63], "900 K": [85, 85, 83, 66]}, "b": {"300 K": [29, 29, 29, 27], "600 K": [30, 30, 30, 29], "900 K": [32, 32, 32, 31]}, "c": {"300 K": [260, 260, 260, 250], "600 K": [260, 260, 260, 250], "900 K": [260, 260, 260, 250]}}, "undoped_seebeck_coefficient_microvolt_per_K": {"300 K": -5, "600 K": -9, "900 K": -11}, "undoped_seebeck_coefficient_with_scattering_by_density_of_states_microvolt_per_K": {"300 K": 3, "600 K": 2, "900 K": -1}, "undoped_seebeck_coefficient_by_axis_microvolt_per_K": {"a": {"300 K": -15, "600 K": -30, "900 K": -38}, "b": {"300 K": -8, "600 K": -16, "900 K": -17}, "c": {"300 K": -1, "600 K": -2, "900 K": -1}}, "undoped_conductivity_over_relaxation_time_1e18_per_ohm_m_s": {"300 K": 130, "600 K": 120, "900 K": 120}, "undoped_conductivity_over_relaxation_time_by_axis_1e18_per_ohm_m_s": {"a": {"300 K": 84, "600 K": 85, "900 K": 85}, "b": {"300 K": 29, "600 K": 30, "900 K": 32}, "c": {"300 K": 260, "600 K": 260, "900 K": 260}}, "undoped_carriers_of_each_sign_per_cm3": {"300 K": 1.5e+21, "600 K": 1.5e+21, "900 K": 1.5e+21}, "fermi_level_below_the_valence_band_top_eV": {"300 K": [0.83, 0.83, 0.85, 0.98], "600 K": [0.84, 0.84, 0.85, 0.97], "900 K": [0.84, 0.84, 0.85, 0.97]}, "conductivity_mass_in_electron_masses": {"300 K": [0.57, 0.57, 0.58, 0.69], "600 K": [0.58, 0.58, 0.59, 0.69], "900 K": [0.59, 0.59, 0.6, 0.7]}, "seebeck_mass_in_electron_masses": {"300 K": [null, null, null, null], "600 K": [0.11, 0.11, 0.1, 0.18], "900 K": [0.17, 0.17, 0.17, 0.27]}, "overlap_of_these_bands_eV": 1.47}, "ground_state": {"method": "r²SCAN", "program": "dft", "energy_above_hull_meV_per_atom": 19, "magnetic_order": "none"}, "notes_on_the_results": {"notes": ["The undoped crystal's own electrons and holes change the coefficient by 10 μV/K or more up to 10²¹ per cm³ at 300 K, up to 10²¹ at 600 K and up to 10²¹ at 900 K, and the second set's often at heavier doping and lower temperature too. Those values, of which some even have their sign reversed, hang on the overlap, and on giving electrons and holes the same relaxation time. r²SCAN can close a real gap. HSE06 gives these bands no gap.", "The bands have an overlap of 1.47 eV, against an overlap of 1.44 eV without spin–orbit coupling. A narrow gap or an overlap can change much with the method, and these results with it.", "Within 0.3 eV of their top, the valence bands have maxima at a point near k = (0.5, 0, 0) (2 valleys). Here k is in the reciprocal axes of the conventional cell. Valleys with a barrier of under 15 meV between them count as one.", "BoltzTraP2 interpolated the bands from 720 k-points that symmetry leaves distinct, and misses further points in and around the overlap by about 2 meV.", "If the real crystal has a gap, even HSE06 may leave it too narrow or closed, since the structure was relaxed without one, which can move the bonds that set it.", "The undoped values hang on the overlap, and the coefficient above all on the assumption that electrons and holes have the same relaxation time. At 300 and 600 K the two sets disagree even in its sign, so the bands alone don't settle it.", "No doping that was calculated gives the coefficient the carriers' own sign, so they have no power factor.", "The remaining notes are on the crystal's structure and ground state.", "Another structure of this formula, one built by analogy with a form of Li₇Pb₂, in space group P-3m1, lies 9 meV per atom below the crystal."]}, "run_times": {"this_property": ["r²SCAN+SOC single point with band energies, 4 runs (18 atoms, 225 k-points): from 19 s (bands at 33 k-points) to 55 s (bands at 201 k-points) on 16 vCPUs (AMD EPYC), summing to 2.8 min.", "BoltzTraP2, band interpolation and Boltzmann transport (18 atoms, 11 bands, 720 irreducible k-points): 18 s on 4 vCPUs (Intel Xeon).", "BoltzTraP2, band interpolation and search for valleys (18 atoms, 11 bands, 720 irreducible k-points): 11 s on 4 vCPUs (Intel Xeon).", "Together these used 46 vCPU-minutes."]}}